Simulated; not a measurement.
{"formula": "C3HAg2N3O3", "space_group": "C2/c", "property": "relaxed structure and formation energy", "method": {"name": "r²SCAN+rVV10", "program": "dft", "known_error": "On molecular and organic crystals with hydrogen in our tests, none with a Hubbard U, it put 14 formation energies 0.1 eV per atom below their measured enthalpies, and made volumes 5% too small, on average. Its competing phases and elements may have used any of our builds. Put on one zero, their energies agreed within 0.13 meV per atom in nine of ten, but about one magnetic run in fifty ended in another state."}, "notes": ["The hull is built from a list of measured and predicted phases of these elements, in the same method. Most of those were relaxed by a learned potential and then loosely by DFT, which in a few left the potential's cell as it was.", "In our tests the cohesive energies of 22 transition metals missed by 0.4 eV per atom on average, and a compound carries its elements' errors in proportion.", "An organic compound can lie far above the hull and still keep, since its bonds change only over high barriers.", "The groups are judged by their atoms' distances, and leave out bonds to metals.", "A label such as Ag1 counts that element's sites, in the structure's order.", "The formation energy is relative to fcc Ag, graphite, O₂ molecules, N₂ molecules and H₂ molecules.", "r²SCAN+rVV10 puts Cu's and Ag's filled d levels too high, so such a compound's gap is typically 0.6 to 1.1 eV too narrow, and can close."], "structure": {"cell": {"a": 12.666, "b": 12.972, "c": 6.404, "beta": 96.44}, "sites": [["Ag", "4a", 0, 0, 0], ["Ag", "4e", 0, 0.1807, 0.25], ["Ag", "8f", 0.0625, 0.4135, 0.5767], ["C", "8f", 0.1609, 0.1602, 0.6597], ["C", "8f", 0.1679, 0.3746, 0.1539], ["C", "8f", 0.2185, 0.0103, 0.2296], ["O", "8f", 0.083, 0.336, 0.0679], ["O", "8f", 0.0973, 0.2245, 0.5727], ["O", "8f", 0.199, 0.1043, 0.2126], ["N", "8f", 0.1423, 0.0581, 0.651], ["N", "8f", 0.1851, 0.4766, 0.1759], ["N", "8f", 0.246, 0.3078, 0.2323], ["H", "8f", 0.2318, 0.2296, 0.2235]], "relaxed_in": "r²SCAN+rVV10", "before_relaxation": {"source": "a measured one from the Crystallography Open Database", "space_group": "C2/c", "cell": {"a": 12.726, "b": 13.064, "c": 6.623, "beta": 97.35}, "sites": [["Ag", "4a", 0, 0, 0], ["Ag", "4e", 0, 0.1844, 0.25], ["Ag", "8f", 0.0657, 0.4097, 0.5767], ["C", "8f", 0.1609, 0.1581, 0.6606], ["C", "8f", 0.1676, 0.377, 0.1547], ["C", "8f", 0.2179, 0.0116, 0.2316], ["O", "8f", 0.0827, 0.3389, 0.0717], ["O", "8f", 0.0974, 0.2217, 0.5742], ["O", "8f", 0.1982, 0.1054, 0.2173], ["N", "8f", 0.142, 0.0559, 0.6519], ["N", "8f", 0.1854, 0.4779, 0.175], ["N", "8f", 0.2455, 0.3107, 0.2342], ["H", "8f", 0.2348, 0.2461, 0.2169]]}}, "values": {"formation_energy_eV_per_atom": -0.524, "energy_above_hull_meV_per_atom": 67, "cohesive_energy_eV_per_atom": 5.09, "band_gap_eV": 2.71, "gap_is_direct": false, "least_direct_gap_eV": 2.76, "density_g_per_cm3": 4.36, "volume_Å3_per_atom": 10.89, "magnetic_order": "none", "covalent_groups_of_non_metals_per_formula_unit": {"C3HN3O3": 1}, "dimensions_of_bonding": 3, "is_polar": false, "nearest_neighbours_Å": {"N–H": 1.03, "C–O": 1.25, "C–N": 1.35, "Ag–N": 2.09, "Ag–O": 2.21}, "neighbours": {"Ag1": "2 N at 2.09 Å (180° apart) and 2 Ag at 2.84 Å [2 more N at 3.12 Å]", "Ag2": "6 O (2 at 2.35, 2 at 2.61 and 2 at 2.74 Å) and 2 Ag at 2.84 Å", "Ag3": "1 N at 2.15 Å, 2 O at 2.21 and 2.49 Å and 2 Ag at 2.86 and 2.87 Å [AgNO₂, flat, with angles of 72, 122 and 165°]", "C1, C2 and C3": "1 O at 1.25 to 1.26 Å and 2 N at 1.35 to 1.37 Å", "O1": "1 C at 1.26 Å and 2 Ag at 2.21 and 2.61 Å", "O2": "1 C at 1.25 Å and 2 Ag at 2.35 and 2.49 Å", "O3": "1 C at 1.25 Å and 1 Ag at 2.74 Å (C–O–Ag 121°)", "N1 and N2": "2 C at 1.35 to 1.37 Å (119 to 121° apart) and 1 Ag at 2.09 to 2.15 Å", "N3": "1 H at 1.03 Å and 2 C at 1.36 and 1.37 Å (C–N–C 123°)", "H": "1 N at 1.03 Å, facing 1 O at 1.68 Å (N–H···O 176°)"}, "lowest_mixture_of_other_formulas": [{"formula": "C3H3O3N3", "space_group": "C2/c", "share_of_atoms": 0.333, "formation_energy_eV_per_atom": -0.711, "structure_is_from": "the Materials Project"}, {"formula": "CO2", "space_group": "Pa-3", "share_of_atoms": 0.25, "formation_energy_eV_per_atom": -1.384, "structure_is_from": "the Materials Project"}, {"formula": "N2", "space_group": "P4_2/mnm", "share_of_atoms": 0.167, "formation_energy_eV_per_atom": -0.047, "structure_is_from": "the Materials Project"}, {"formula": "Ag", "share_of_atoms": 0.167}, {"formula": "C", "share_of_atoms": 0.083}], "energy_above_that_mixture_meV_per_atom": 67}, "measured": ["Measured at an unlisted temperature: a = 12.726 Å, b = 13.064 Å, c = 6.623 Å and β = 97.35° (Rao et al., Chemical Communications, 2000; COD 7110763). The relaxed volume is 4.3% smaller. In the measured cell, the relaxed fractional coordinates put every atom but H within 0.07 Å of its measured place, and every H within 0.23 Å. A measured place of H is often rough, above all where it was found with X-rays, which hardly see H and put it too near the atom that it is bonded to."], "notes_on_the_results": {"notes": ["DFT reaches this structure both by itself and after a learned potential has taken the relaxation's first steps. No distortion of lower symmetry was looked for, except any that an order of spins or orbitals brings, so the crystal may be unstable against one.", "Through its 2 N, Ag1 shares corners with 4 C. Through its 6 O, Ag2 shares edges with 2 Ag, and corners with 6 C. Through its 2 O and 1 N, Ag3 shares an edge with 1 Ag, and corners with 4 C. Through its 1 O and 2 N, each C shares corners with 3 Ag and 2 C (C–N–C 119 to 123°).", "No other structure of this formula was found to lie lower.", "No moments survive from a start with parallel spins.", "The band gap is indirect, from the zone-boundary point k = (0.5, 0.5, 0) to a point near k = (0, 0.34, 0). At their nearest, the two edges' k-points lie 0.26 Å⁻¹ apart. The least direct gap lies at the zone-boundary point k = (0.5, 0.5, 0). Here k is in the reciprocal axes of the conventional cell."]}, "run_times": {"relaxation_and_ground_state": ["The learned potential PET-MAD, first guess at the structure, which DFT may not use (48 atoms): 18 s on 4 vCPUs (AMD EPYC).", "r²SCAN+rVV10 single point, 3 runs (48 atoms): from 15 s (24 k-points, spin-polarised) to 21 s (80 k-points) on 16 vCPUs (AMD EPYC), summing to 54 s.", "r²SCAN+rVV10 relaxation, 2 runs (48 atoms): 19 s (24 k-points, 7 steps) and 19 s (12 k-points, 8 steps) on 16 vCPUs (AMD EPYC).", "r²SCAN+rVV10 single point with band energies, 2 runs (48 atoms, 24 k-points): 22 s (bands at 46 k-points) and 33 s (bands at 66 k-points) on 16 vCPUs (AMD EPYC).", "Together these used 40 vCPU-minutes."]}}